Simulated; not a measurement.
{"material": "Hf0.5Zr0.5O2 with La on 9.38% of the cation sites and V on 9.38% of the cation sites, stress-free", "series": ["Hf0.5Zr0.5O2 with 3 X on cation sites and 3 V on cation sites, in a cell of 32 formula units, stress-free: the element X changes", "Hf0.5Zr0.5O2 with n La on cation sites and n V on cation sites, in a cell of 32 formula units, stress-free: the number n changes", "Fluorite oxides with 3 La on cation sites and 3 V on cation sites, in a cell of 32 formula units, stress-free: the host changes"], "method": "Plane-wave PAW DFT in our DFT code, with static nuclei, in a neutral periodic cell of 32 formula units, Hf13Zr13La3V3O64. Structures were searched with the learned potential PET-MAD, which also proposed the steps, and relaxed on r²SCAN+rVV10's forces at the k-point (¼, ¼, ¼). Values in r²SCAN, PBEsol and LDA are each relaxed again in that functional, on its own lattice, and HSE06's are single points on the r²SCAN+rVV10 structures. Energies, gaps and charges are taken on four k-points that include Γ, after a search for lower electronic states, which also tries spin in the main method, and in the others if the gap is narrow. A gap is between the last filled and the first empty level there, a defect's included. The smooth cutoff is centred at 570 eV, or 510 eV in HSE06. The cell's edges are free and its angles held, but for the monoclinic phase's own. The polar phase's long axis is a, its polar and spacer layers alternate along b, and its polar axis is c. Space groups are those of the pure oxides. Each phase was tested for a plateau by relaxing its atoms further, towards 0.001 eV/Å, and then its cell if they moved, and any fall of over 0.5 meV per formula unit was kept. The cations are in one fixed quasi-random arrangement. Coordinations are Hoppe's effective ones, with their weighted bond lengths. The search for the tetragonal phase leans against forms in which Hf and Zr lose their eighth bond, and of two searches for a sevenfold phase, one that keeps it whole is preferred to one that half collapses. Two cells' levels are lined up by the mean electrostatic potential at their O atoms. There is no vibrational, surface or interface energy.", "known_errors": ["The checks against measurements give mean differences, for r²SCAN+rVV10 unless another method is named. Our marks were set beforehand. A value's is in brackets, and changes between compositions or stresses have to be within 50% of their size, with 80% going the right way.", "The polar phase's lattice constants, against measured ones of HfO2 with Ce, Y or Zr and of ZrO2: 0.6% off on 16 values (mark 1%). This met our marks.", "The HSE06 gap, against a film of Hf0.5Zr0.5O2: 6% too high on 1 value (mark 10%). This met our marks.", "The tetragonal phase's energy over the monoclinic's at 0 K, against the heats of that change in hot HfO2 and ZrO2: 28% too high on 2 values (mark 30%); the change is 98% off. This missed our marks.", "Whether the dopants with which one lab found a high remanent polarisation (Y, La, Sr, Ba, Nd, Sm and Er) favour polar over monoclinic HfO2, at 6.25%, more than those with a low one (Al, Ga, In, Mg, Co and Ni): 42 of 42 pairs go the right way. This met our marks. The order within either group wasn't tested.", "Which way HfO2's phases move with more Y, Sr, Ba, Mg or Ce, against experiment: 5 of 6 go the right way. This met our marks. The wrong one is Mg's.", "Other dopants weren't checked, nor the effects of vacancies or strain.", "VASP's r²SCAN+rVV10 differs by 6% on 23 energies (of 36 meV per formula unit on average).", "In undoped crystals, on 33 energies (of 47 meV per formula unit on average), the differences from the RPA are 6% for r²SCAN+rVV10, 33% for r²SCAN, 13% for PBEsol, 35% for LDA and 50% for HSE06.", "A doped cell's stress-free phases are searched twice, the second time harder. So a lower form may remain.", "Another quasi-random arrangement of the dopants changed 84 energies between phases by 24% on average, and 28 meV per formula unit at most."], "doubts": ["Some of these results are doubtful; see the notes after them."], "energy_over_the_polar_phase_meV_per_formula_unit": {"monoclinic (P2₁/c)": {"r²SCAN+rVV10": 18.7, "r²SCAN": 9.8, "PBEsol": 2.2, "LDA": 10.0, "HSE06": 3.1, "methods_agree_on_the_sign": "yes"}, "antipolar orthorhombic (Pbca)": {"r²SCAN+rVV10": 29.9, "r²SCAN": 44.1, "PBEsol": 30.0, "LDA": 16.2, "HSE06": 59.3, "methods_agree_on_the_sign": "yes"}, "tetragonal (P4₂/nmc)": {"r²SCAN+rVV10": -32.3, "r²SCAN": -25.0, "PBEsol": -29.2, "LDA": -40.0, "HSE06": -26.9, "methods_agree_on_the_sign": "yes"}}, "lowest_of_these": {"r²SCAN+rVV10": "tetragonal", "r²SCAN": "tetragonal", "PBEsol": "tetragonal", "LDA": "tetragonal", "HSE06": "tetragonal"}, "r²SCAN+rVV10_over_the_polar_phase_in_two_other_quasi_random_arrangements_searched_once_meV_per_formula_unit": ["no polar phase was found", "no polar phase was found"], "changes": {"from": "Hf0.5Zr0.5O2, stress-free", "the monoclinic (P2₁/c) phase's energy over the polar phase's, in meV per formula unit": {"r²SCAN+rVV10": 57.6, "r²SCAN": 65.5, "PBEsol": 58.6, "LDA": 54.2, "HSE06": 68.7, "methods_agree_on_the_sign": "yes"}, "the antipolar orthorhombic (Pbca) phase's energy over the polar phase's, in meV per formula unit": {"r²SCAN+rVV10": 46.7, "r²SCAN": 57.1, "PBEsol": 44.0, "LDA": 32.1, "HSE06": 69.8, "methods_agree_on_the_sign": "yes"}, "the tetragonal (P4₂/nmc) phase's energy over the polar phase's, in meV per formula unit": {"r²SCAN+rVV10": -86.2, "r²SCAN": -81.4, "PBEsol": -79.7, "LDA": -79.2, "HSE06": -81.1, "methods_agree_on_the_sign": "yes"}, "the polar phase's gap, in eV": {"r²SCAN+rVV10": -2.2, "r²SCAN": -2.1, "PBEsol": -1.94, "LDA": -2.16, "HSE06": -2.16, "methods_agree_on_the_sign": "yes"}, "the polar phase's last filled and first empty levels, in eV": {"HSE06": [0.04, -2.13]}}, "phases": {"polar orthorhombic (Pca2₁)": {"search": "PET-MAD relaxed 51 starts, of which 51 kept this phase, and r²SCAN+rVV10 refined 2.", "r²SCAN+rVV10": {"a_b_c_A": [5.384, 5.069, 5.117], "volume_per_cation_site_A3": 34.91, "by_element": {"La": {"coordination": 6.8, "bond_A": 2.387, "bader_charge_e": 2.15}, "Hf": {"coordination": 6.1, "bond_A": 2.111, "bader_charge_e": 2.72}, "Zr": {"coordination": 6.3, "bond_A": 2.133, "bader_charge_e": 2.68}, "V": {"coordination": 4.4, "bond_A": 1.804, "bader_charge_e": 2.34}, "O": {"coordination": 2.9, "bond_A": 2.078, "bader_charge_e": -1.31}}, "mean_anion_shifts_from_fluorite_A": {"tetragonal_along_a": 0.395, "polar_along_c": 0.171, "antipolar_along_c": 0.241}, "rms_shift_from_the_pure_phase_A": 0.32}, "r²SCAN": {"a_b_c_A": [5.425, 5.082, 5.133]}, "PBEsol": {"a_b_c_A": [5.37, 5.063, 5.107]}, "LDA": {"a_b_c_A": [5.288, 5.018, 5.066]}, "gap_eV": {"r²SCAN+rVV10": 2.38, "r²SCAN": 2.48, "PBEsol": 2.09, "LDA": 1.89, "HSE06": 3.56}}, "monoclinic (P2₁/c)": {"search": "PET-MAD relaxed 51 starts, of which 51 kept this phase, and r²SCAN+rVV10 refined 2.", "r²SCAN+rVV10": {"a_b_c_A": [5.379, 5.14, 5.193], "angles_deg": [90.0, 90.0, 97.4], "volume_per_cation_site_A3": 35.59, "by_element": {"La": {"coordination": 6.4, "bond_A": 2.353, "bader_charge_e": 2.14}, "Hf": {"coordination": 6.3, "bond_A": 2.115, "bader_charge_e": 2.72}, "Zr": {"coordination": 6.5, "bond_A": 2.138, "bader_charge_e": 2.68}, "V": {"coordination": 4.4, "bond_A": 1.808, "bader_charge_e": 2.35}, "O": {"coordination": 3.0, "bond_A": 2.084, "bader_charge_e": -1.31}}}, "r²SCAN": {"a_b_c_A": [5.415, 5.161, 5.195], "angles_deg": [90.0, 90.0, 97.6]}, "PBEsol": {"a_b_c_A": [5.37, 5.138, 5.192], "angles_deg": [90.0, 90.0, 98.0]}, "LDA": {"a_b_c_A": [5.296, 5.088, 5.161], "angles_deg": [90.0, 90.0, 97.9]}, "gap_eV": {"r²SCAN+rVV10": 2.35, "r²SCAN": 2.41, "PBEsol": 2.07, "LDA": 1.98, "HSE06": 3.46}, "last_filled_and_first_empty_levels'_shifts_from_the_polar_phase_eV": {"HSE06": [0.01, -0.08]}}, "antipolar orthorhombic (Pbca)": {"search": "PET-MAD relaxed 51 starts, of which 51 kept this phase, and r²SCAN+rVV10 refined 2.", "r²SCAN+rVV10": {"a_b_c_A": [5.263, 5.045, 5.104], "volume_per_cation_site_A3": 33.88, "by_element": {"La": {"coordination": 6.9, "bond_A": 2.386, "bader_charge_e": 2.15}, "Hf": {"coordination": 6.7, "bond_A": 2.133, "bader_charge_e": 2.72}, "Zr": {"coordination": 6.7, "bond_A": 2.148, "bader_charge_e": 2.68}, "V": {"coordination": 4.3, "bond_A": 1.829, "bader_charge_e": 2.33}, "O": {"coordination": 3.1, "bond_A": 2.1, "bader_charge_e": -1.31}}}, "r²SCAN": {"a_b_c_A": [5.294, 5.069, 5.125]}, "PBEsol": {"a_b_c_A": [5.255, 5.039, 5.096]}, "LDA": {"a_b_c_A": [5.203, 4.995, 5.046]}, "gap_eV": {"r²SCAN+rVV10": 1.54, "r²SCAN": 1.66, "PBEsol": 1.37, "LDA": 1.29, "HSE06": 2.65}, "last_filled_and_first_empty_levels'_shifts_from_the_polar_phase_eV": {"HSE06": [0.43, -0.48]}}, "tetragonal (P4₂/nmc)": {"search": "PET-MAD relaxed 75 starts, of which 75 kept this phase, and r²SCAN+rVV10 refined 3.", "r²SCAN+rVV10": {"a_b_c_A": [5.152, 5.215, 5.119], "volume_per_cation_site_A3": 34.38, "by_element": {"La": {"coordination": 7.7, "bond_A": 2.425, "bader_charge_e": 2.16}, "Hf": {"coordination": 6.4, "bond_A": 2.129, "bader_charge_e": 2.73}, "Zr": {"coordination": 6.4, "bond_A": 2.141, "bader_charge_e": 2.69}, "V": {"coordination": 4.0, "bond_A": 1.751, "bader_charge_e": 2.32}, "O": {"coordination": 2.8, "bond_A": 2.073, "bader_charge_e": -1.31}}, "rms_shift_from_the_pure_phase_A": 0.3, "share_of_Hf_and_Zr_with_eight_bonds_of_those_that_vacancies_allow": 0.62}, "r²SCAN": {"a_b_c_A": [5.163, 5.242, 5.134]}, "PBEsol": {"a_b_c_A": [5.146, 5.199, 5.112]}, "LDA": {"a_b_c_A": [5.105, 5.137, 5.07]}, "gap_eV": {"r²SCAN+rVV10": 2.55, "r²SCAN": 2.61, "PBEsol": 2.27, "LDA": 2.19, "HSE06": 3.72}, "last_filled_and_first_empty_levels'_shifts_from_the_polar_phase_eV": {"HSE06": [0.05, 0.21]}}, "non-polar orthorhombic (Pbcn)": {"search": "PET-MAD relaxed 51 starts, of which 49 kept this phase, and r²SCAN+rVV10 refined 4.", "not_found": "In r²SCAN+rVV10 it relaxed to a structure nearer to the polar phase. It ended 0.32 Å rms from the pure polar phase, with 4 atoms over 0.7 Å from its sites, and 32% of the way to the Pbcn phase. That end lies at +0.0 meV per formula unit from the polar phase."}}, "r²SCAN+rVV10_structure_of_the_polar_phase": {"cell_A": [[10.767, 0.0, 0.0], [0.0, 10.138, 0.0], [0.0, 0.0, 10.233]], "fractional_positions": {"La": "0.0021 0.0084 0.0122; 0.4924 0.2569 0.2466; 0.5019 0.5132 0.4983", "Hf": "0.0185 0.9957 0.5008; 0.9879 0.2405 0.7492; 0.0196 0.4939 0.5048; 0.9958 0.7371 0.2521; 0.2714 0.2257 0.5066; 0.2618 0.7420 0.4996; 0.4775 0.2504 0.7574; 0.5139 0.5321 0.9847; 0.5023 0.7573 0.2323; 0.7557 0.9896 0.7580; 0.7615 0.2618 0.9888; 0.7695 0.2183 0.5098; 0.7783 0.7571 0.9945", "Zr": "0.0002 0.2474 0.2699; 0.0118 0.5054 0.0045; 0.9773 0.7363 0.7364; 0.2417 0.0093 0.2480; 0.2341 0.0035 0.7558; 0.2588 0.2434 0.9943; 0.2312 0.5129 0.7581; 0.2628 0.7425 0.0147; 0.5168 0.0207 0.9917; 0.5175 0.9941 0.4960; 0.7378 0.0215 0.2451; 0.7368 0.5014 0.7350; 0.7662 0.7334 0.4736", "V": "0.2161 0.4988 0.2656; 0.4618 0.7581 0.7566; 0.7189 0.4913 0.2590", "O": "0.1436 0.1581 0.1398; 0.1183 0.1327 0.3839; 0.1407 0.1335 0.6299; 0.1198 0.1564 0.8742; 0.0542 0.4191 0.1872; 0.1714 0.3889 0.4066; 0.0743 0.3993 0.6715; 0.1747 0.4114 0.9304; 0.1587 0.6255 0.1427; 0.0988 0.6303 0.3811; 0.1415 0.6344 0.6227; 0.0962 0.6425 0.8760; 0.0942 0.8897 0.1836; 0.1814 0.8987 0.4254; 0.0708 0.8967 0.6676; 0.1851 0.8998 0.9192; 0.3768 0.1140 0.1153; 0.3662 0.0829 0.3843; 0.3996 0.1119 0.6267; 0.3616 0.1126 0.8722; 0.2965 0.3892 0.1759; 0.4127 0.3253 0.4361; 0.3189 0.3512 0.6774; 0.4257 0.3532 0.9318; 0.4087 0.6355 0.1134; 0.3242 0.5940 0.3575; 0.3827 0.6300 0.6455; 0.3460 0.6141 0.8847; 0.3358 0.8566 0.1671; 0.4346 0.8169 0.4217; 0.3172 0.8523 0.6645; 0.4273 0.8507 0.9009; 0.6472 0.1497 0.1109; 0.6237 0.1326 0.3845; 0.6556 0.0940 0.6216; 0.6085 0.1540 0.8707; 0.5790 0.4502 0.1672; 0.6921 0.3812 0.3832; 0.5869 0.3761 0.6654; 0.6719 0.4209 0.9155; 0.6371 0.6740 0.0830; 0.6215 0.6365 0.3384; 0.6678 0.6178 0.5945; 0.5733 0.6441 0.8230; 0.5729 0.9267 0.1662; 0.6724 0.8920 0.4014; 0.5545 0.8611 0.6707; 0.6699 0.9101 0.9171; 0.8785 0.1628 0.1403; 0.8700 0.0969 0.3822; 0.8999 0.1042 0.6267; 0.8512 0.1285 0.8687; 0.8109 0.4134 0.1458; 0.9262 0.3367 0.4326; 0.8254 0.3375 0.6674; 0.9261 0.3547 0.9131; 0.9225 0.6600 0.0893; 0.8486 0.6004 0.3342; 0.8971 0.6029 0.6054; 0.8429 0.6199 0.8575; 0.8363 0.8800 0.1498; 0.9325 0.8376 0.4124; 0.8163 0.8426 0.6422; 0.9006 0.8673 0.8706"}}, "notes_on_the_results": {"doubts": ["The cell that is listed as the polar phase is strongly distorted, and lies 30% of the way to the tetragonal phase. The other energies count from it.", "The cell that is listed as tetragonal is so only on average. It has distorted with the cell's own period, and only 62% of the Hf and Zr that could have eight bonds keep them. An undistorted tetragonal phase would lie higher."]}, "run_times": ["one phase's search with PET-MAD, and its r²SCAN+rVV10 relaxations in our DFT code, 20 runs (96 atoms): 138 to 850 s each on 8 vCPUs (AMD EPYC, AMD EPYC 9755, Intel Xeon, Intel Xeon 6975P-C).", "tighter r²SCAN+rVV10 relaxations of the phases in our DFT code, 9 runs (96 atoms): 71 to 102 s each on 8 vCPUs (AMD EPYC 9755).", "r²SCAN+rVV10 single points in our DFT code, with a search for lower electronic states and Bader charges (96 atoms): 2,675 s on 8 vCPUs (AMD EPYC 9755).", "the phases, bands and saddle relaxed again in r²SCAN, in our DFT code, with steps from PET-MAD (96 atoms): 8,327 s on 8 vCPUs (AMD EPYC 9755).", "tighter r²SCAN relaxations of the phases in our DFT code (96 atoms): 288 s on 8 vCPUs (AMD EPYC 9755).", "r²SCAN single points in our DFT code, with a search for lower electronic states (96 atoms): 1,000 s on 8 vCPUs (AMD EPYC 9755).", "the phases, bands and saddle relaxed again in PBEsol, in our DFT code, with steps from PET-MAD (96 atoms): 2,736 s on 8 vCPUs (AMD EPYC 9755).", "tighter PBEsol relaxations of the phases in our DFT code (96 atoms): 245 s on 8 vCPUs (AMD EPYC 9755).", "PBEsol single points in our DFT code, with a search for lower electronic states (96 atoms): 242 s on 8 vCPUs (AMD EPYC 9755).", "the phases, bands and saddle relaxed again in LDA, in our DFT code, with steps from PET-MAD (96 atoms): 2,960 s on 8 vCPUs (AMD EPYC 9755).", "tighter LDA relaxations of the phases in our DFT code (96 atoms): 169 s on 8 vCPUs (AMD EPYC 9755).", "LDA single points in our DFT code, with a search for lower electronic states (96 atoms): 191 s on 8 vCPUs (AMD EPYC 9755).", "HSE06 single points in our DFT code, with a search for lower electronic states (96 atoms): 75 s on one H100."]}